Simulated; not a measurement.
{"formula": "BaIr2In8", "space_group": "C2/m", "property": "optical response and colour of a metal", "method": {"name": "r²SCAN", "program": "dft", "known_error": "In our tests on 21 metals, its reflectance near 633 nm missed the measured one by 4 percentage points in the median, but by 19 to 28 in copper, TiN and AuAl₂, and in an earlier test by 38 in VN."}, "notes": ["The spectrum is that of independent particles, without local fields or spin–orbit coupling. The free electrons' damping isn't calculated, but taken as 0.1 eV. The transitions between bands are smeared by 0.1 eV, and their lifetimes, which would smooth peaks and dips, are left out.", "A reflectance is a flat surface's at normal incidence, and the colour is that of its mirror reflection in daylight. They and ε are means over polarisations. The film is free-standing and has that mean ε, and the sunlight is AM1.5G. The sphere is far smaller than the wavelength, and a value for a range is a mean over photon energy.", "The lowest plasmon is taken as the first energy at which ε₁ rises through zero with an ε₂ under 2, or under 5 if that zero is sharp. The strongest peak of energy loss can lie far higher. Over 8 eV ε₁ often grazes zero, so the plasmon can be many eV wide, and another zero could have counted. Its energy hasn't been tested against measurement."], "values": {"unscreened_plasma_energy_of_free_electrons_eV": 2.63, "least_unscreened_plasma_energy_over_polarisations_eV": 2.32, "polarisation_of_plasmon_and_onset": "in the direction in which the crystal conducts best", "lowest_plasmon_eV": 11.44, "interband_onset_eV": null, "reflectance_percent": {"450 nm": 53, "550 nm": 56, "633 nm": 57, "650 nm": 57}, "permittivity_at_633_nm": {"ε1": -0.07, "ε2": 24}, "interband_ε2": {"0.5 eV": 60, "0.75 eV": 34, "1 eV": 28, "1.25 eV": 30, "1.5 eV": 30, "2 eV": 24, "3 eV": 15, "5 eV": 6.6}, "plasmonic_quality_−ε1/ε2_at_633_nm": 0.0, "colour_CIELAB": {"L*": 79, "a*": 0, "b*": 2, "C*": 2}, "sunlight_absorbed_by_an_opaque_piece_percent": 43, "daylight_through_a_10_nm_film_percent": 21, "width_of_hyperbolic_range_eV": 0.0, "absorption_of_a_small_sphere_in_water_um2_per_um3": {"400 to 700 nm": 14, "700 to 1350 nm": 4.4}, "mean_interband_ε2_from_800_to_2500_nm": 34}, "structure": {"cell": {"a": 9.249, "b": 11.631, "c": 5.26, "beta": 101.52}, "sites": [["Ba", "2a", 0, 0, 0], ["Ir", "4h", 0, 0.2895, 0.5], ["In", "4g", 0, 0.2909, 0], ["In", "4i", 0.3923, 0, 0.2365], ["In", "8j", 0.2207, 0.1298, 0.5915]], "relaxed_in": "r²SCAN", "starting_structure": "a calculated one from the Alexandria database"}, "ground_state": {"method": "r²SCAN", "program": "dft", "energy_above_hull_meV_per_atom": 108, "magnetic_order": "none"}, "notes_on_the_results": {"notes": ["The free electrons' plasma energy is 2.63 eV (2.8 at 24° from a, 2.7 along b and 2.3 at 13° from c). The plasmon is given for light polarised in the direction in which the crystal conducts best. That polarisation's ε₁ first rises through zero at 0.97 eV, but with an ε₂ of 25 that is too damped to count as a plasmon. The lowest zero that is sharp, or has little loss, is the plasmon at 11.44 eV.", "For light polarised in the direction in which the crystal conducts best, the ε₂ of the transitions between bands is already over 1 at 0.3 eV, the lowest energy that is looked at, so no onset is given. A clear window, in which it stays under 1 just above the plasmon, is looked for only where the plasmon lies under 5 eV.", "At 633 nm, by axis, ε is −2.1 + 24i along b, −1.9 + 25i at 27° from c and 3.8 + 24i at 15° from a. Depending on the polarisation, the reflectance runs from 54 to 58%, a contrast of 4 points.", "The absorption of a small sphere of it in water has no strong, clear peak between 0.5 and 5 eV, but rises to 80 μm² per μm³ by 5 eV. The sphere's plasmon needs ε₁ near −3.5 and a small ε₂.", "From 1.75 eV to 2.52 eV, ε₁ is negative for one polarisation and positive for another, and that is the widest of several such stretches. But to count as hyperbolic it has to be larger in size than ε₂ in both, and no such range is 0.05 eV wide. Within that stretch it comes nearest at 2.05 eV, where ε is −2.7 + 23i at 26° from c and 2.5 + 23i at 15° from a.", "The remaining notes are on the crystal's structure and ground state.", "Another structure of this formula, one built by analogy with a form of SrIr₂In₈, in space group Pbam, lies 104 meV per atom below the crystal."]}, "run_times": {"this_property": ["r²SCAN single point with independent-particle optics (11 atoms, 224 k-points, 112-point k-mesh for the optics, 167 bands, k·p interpolation between the k-points): 82 s on 16 vCPUs (Intel Xeon)."]}}